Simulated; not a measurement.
{"formula": "Cu2HgSiS4", "space_group": "Pmn2_1", "property": "elastic stiffness", "method": {"name": "r²SCAN, from the stresses under strains of about 1% with the atoms relaxed, at 0 K", "program": "dft", "known_error": "In our tests of r²SCAN on semiconductors and insulators without moments, the bulk modulus was typically 6% from the measured one (167 crystals), and the shear modulus 4%, mostly too high (57)."}, "notes": ["The constants are the independent ones, in Voigt's notation, with x along a and y in the plane of a and b.", "The first three moduli are a polycrystal's, as Hill's means of Reuss's and Voigt's bounds, and they give the sound speeds and the Debye temperature. The hydrostatic bulk modulus is a single crystal's, in the limit of zero pressure. The minimum conductivity is Cahill's estimate of what vibrations alone would carry in the same solid fully disordered, at high temperature, and isn't the crystal's.", "An elastically stable crystal can still have unstable vibrations.", "The values leave out spin–orbit coupling.", "The remaining notes are on the crystal's structure and ground state.", "r²SCAN puts Cu's and Ag's filled d levels too high, so such a compound's gap is typically 0.6 to 1.1 eV too narrow, and can close."], "structure": {"cell": {"a": 7.611, "b": 6.447, "c": 6.267}, "sites": [["Cu", "4b", 0.2489, 0.1734, 0], ["Hg", "2a", 0, 0.3479, 0.4949], ["Si", "2a", 0, 0.6812, 0.0056], ["S", "2a", 0, 0.3575, 0.0894], ["S", "2a", 0, 0.7117, 0.6648], ["S", "4b", 0.2228, 0.8407, 0.1362]], "relaxed_in": "r²SCAN", "starting_structure": "a calculated one from the Materials Project"}, "values": {"bulk_modulus_GPa": 79.5, "shear_modulus_GPa": 30.4, "young_modulus_GPa": 80.8, "poisson_ratio": 0.33, "elastically_stable": true, "elastic_constants_GPa": {"C11": 121, "C12": 61.1, "C13": 53.4, "C22": 115, "C23": 49.4, "C33": 154, "C44": 26.2, "C55": 26.8, "C66": 27.2}, "density_g_per_cm3": 5.23, "hydrostatic_bulk_modulus_GPa": 79.1, "bulk_modulus_bounds_GPa": [79.1, 79.8], "shear_modulus_bounds_GPa": [29.6, 31.1], "universal_anisotropy_index": 0.26, "bulk_over_shear_modulus": 2.62, "young_moduli_along_x_y_z_GPa": [83.4, 80.4, 124], "linear_compressibilities_along_x_y_z_per_TPa": [4.22, 4.97, 3.44], "longitudinal_sound_speed_km_per_s": 4.79, "transverse_sound_speed_km_per_s": 2.41, "mean_sound_speed_km_per_s": 2.7, "debye_temperature_K": 300, "minimum_lattice_thermal_conductivity_W_per_m_K": 0.75}, "measured": ["Measured: density 5.218 g/cm³ (wurtz-stannite, 300 K, X-ray).", "Measured: density 5.2271 g/cm³ (orthorhombic, X-ray density)."], "ground_state": {"method": "r²SCAN", "program": "dft", "energy_above_hull_meV_per_atom": 0, "magnetic_order": "none"}, "run_times": {"this_property": ["r²SCAN relaxation in a fixed cell for the elastic constants, 7 runs (16 atoms, 200 k-points): from 24 s (2 steps) to 3.7 min (6 steps) on 16 vCPUs, summing to 17 min.", "r²SCAN single point for the elastic constants (16 atoms, 200 k-points): 42 s on 4 vCPUs (AMD EPYC).", "Together these used 4.5 vCPU-hours."]}}